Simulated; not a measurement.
{"formula": "ZnGa4Al4", "space_group": "I4/mmm", "property": "electric field gradients and quadrupole couplings", "method": {"name": "r²SCAN", "program": "dft", "known_error": "In our tests on 74 crystals, 83 quadrupole couplings of various elements lay typically 10% from the measured ones, and within 25% four times in five, though small ones can be far off."}, "notes": ["The gradients are for atoms at rest. Vzz is the tensor's principal value of largest size. A coupling is the size of eQVzz/h, for the isotope's tabulated quadrupole moment Q (Stone, IAEA, INDC(NDS)-0833, 2021)."], "caution": "Some of these results are doubtful; see the notes after them.", "structure": {"cell": {"a": 8.635, "c": 3.973}, "sites": [["Zn", "2a", 0, 0, 0], ["Ga", "8i", 0.3248, 0, 0], ["Al", "8h", 0.3351, 0.3351, 0]], "relaxed_in": "r²SCAN", "starting_structure": "a calculated one from the Alexandria database"}, "values": {"sites": {"Zn": {"Vzz_1e21_V_per_m2": -1.23, "asymmetry": 0.0, "isotope": "67Zn", "quadrupole_coupling_size_MHz": 3.62, "highest_NQR_line_MHz": 1.09}, "Ga": {"Vzz_1e21_V_per_m2": 1.47, "asymmetry": 0.35, "isotope": "69Ga", "quadrupole_coupling_size_MHz": 6.07, "highest_NQR_line_MHz": 3.1}, "Al": {"Vzz_1e21_V_per_m2": -0.14, "asymmetry": 0.39, "Vzz_axis": "at right angles to c", "isotope": "27Al", "quadrupole_coupling_size_MHz": 0.508, "highest_NQR_line_MHz": 0.148}}}, "ground_state": {"method": "r²SCAN", "program": "dft", "energy_above_hull_meV_per_atom": 96, "magnetic_order": "none"}, "notes_on_the_results": {"notes": ["At Al, a coarser mesh of k-points changes the gradient by 8%.", "By Löwdin's projections, Al's p orbital along the axis of Vzz holds 0.72 electrons, and the two across it 0.67 each on average. These counts move charge from anions to cations, so they compare only between sites with like neighbours, and to about 0.03 electron. In our tests an imbalance of under 0.2 electron followed the gradient poorly.", "At Zn and Ga, a coarser mesh of k-points may change the gradient by up to a quarter, or by 0.04 × 10²¹ V/m² where it is small."]}, "run_times": {"this_property": ["r²SCAN single point with electric field gradients (9 atoms, 3,000 k-points): 8 s on 16 vCPUs (AMD EPYC).", "r²SCAN single point with electric field gradients (9 atoms, 1,296 k-points): 18 s on 4 vCPUs (Intel Xeon).", "r²SCAN single point (9 atoms, 648 k-points): 17 s on 4 vCPUs (Intel Xeon).", "Together these used 4.5 vCPU-minutes."]}}